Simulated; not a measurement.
{"formula": "C9H10AgNO3", "space_group": "P2_1", "property": "surface energy and band edges", "of": {"face": "(0 1 1)", "terminations": ["H (out of OH), with O at 0.78 Å beneath it as cut", "H, with H at 0.24 Å, O (out of OH) at 0.53 Å and H at 0.66 Å beneath it as cut"]}, "method": {"name": "r²SCAN+rVV10 on a slab", "program": "dft"}, "notes": ["The cut isn't flat, but goes round some atoms.", "The cut breaks only hydrogen bonds, 3.7 H···O (1.69 to 1.92 Å) per nm², for the two new faces together.", "The slab's two sides differ, so its energy and stress are their means, and any pair of numbers is in the order of the terminations.", "The slab is bare and stoichiometric. A learned potential (PET-OMat) chose its cut.", "The remaining notes are on the crystal's structure and ground state.", "r²SCAN+rVV10 puts Cu's and Ag's filled d levels too high, so such a compound's gap is typically 0.6 to 1.1 eV too narrow, and can close."], "caution": "Some of these results are doubtful; see the notes after them.", "values": {"mean_surface_energy_J_per_m2": null, "ionisation_energy_eV": null, "electron_affinity_eV": null}, "structure": {"cell": {"a": 7.269, "b": 7.122, "c": 8.883, "beta": 100.73}, "sites": [["Ag", "2a", 0.0484, 0.0006, 0.1224], ["C", "2a", 0.0482, 0.8106, 0.4047], ["C", "2a", 0.0808, 0.4837, 0.2415], ["C", "2a", 0.0921, 0.0711, 0.7686], ["C", "2a", 0.1122, 0.2359, 0.6883], ["C", "2a", 0.2219, 0.7235, 0.4176], ["C", "2a", 0.2392, 0.5596, 0.335], ["C", "2a", 0.3004, 0.3284, 0.7041], ["C", "2a", 0.3576, 0.4417, 0.8531], ["C", "2a", 0.4419, 0.0088, 0.1398], ["O", "2a", 0.3151, 0.8871, 0.0954], ["O", "2a", 0.41, 0.4791, 0.3503], ["O", "2a", 0.4108, 0.1722, 0.1786], ["N", "2a", 0.2272, 0.5984, 0.8589], ["H", "2a", 0.0367, 0.9379, 0.4696], ["H", "2a", 0.0948, 0.3544, 0.1793], ["H", "2a", 0.2146, 0.01, 0.8406], ["H", "2a", 0.2233, 0.6793, 0.7637], ["H", "2a", 0.2772, 0.6843, 0.95], ["H", "2a", 0.303, 0.4231, 0.6077], ["H", "2a", 0.3456, 0.7841, 0.4882], ["H", "2a", 0.3552, 0.3509, 0.952], ["H", "2a", 0.4077, 0.2218, 0.7016], ["H", "2a", 0.4047, 0.3649, 0.2876]], "relaxed_in": "r²SCAN+rVV10", "starting_structure": "a measured one from the Crystallography Open Database", "slab": {"atoms": 192, "thickness_A": 22.1, "surface_cell": {"a": 7.27, "b": 11.39, "gamma": 98.4}}}, "ground_state": {"method": "r²SCAN+rVV10", "program": "dft", "energy_above_hull_meV_per_atom": 184, "magnetic_order": "none"}, "notes_on_the_results": {"notes": ["As cut, the slab has an electric field inside, from a polar cut or from charge that passes between its sides, and it wasn't relaxed. Another termination of this face needn't have one. Such a field tilts a slab's levels, and makes its energy depend on its thickness. So its figures are unreliable, and none is given as a value."], "on_the_method": {"known_error": "None applies, since it gives no value."}}, "run_times": {"this_property": ["The learned potential PET-OMat, first guess at the structure, which DFT may not use (48 atoms): 17 s on 4 vCPUs (Intel Xeon).", "The learned potential PET-OMat, screening and relaxations of candidate slabs, 7 runs: from 10 s (at most 128 atoms) to 11 min (at most 200 atoms, 8 faces) on 16 vCPUs, summing to 31 min.", "r²SCAN+rVV10 relaxation in a fixed cell, 4 runs (9 k-points, cell with vacuum): from 55 s (144 atoms, 8 steps) to 1.9 min (144 atoms, 20 steps) on 16 vCPUs (AMD EPYC), summing to 5.5 min.", "r²SCAN+rVV10 single point, 13 runs: from 7 s (48 atoms, 3×3×3 k-mesh) to 1.7 min (240 atoms, 6 k-points, cell with vacuum) on 16 vCPUs (AMD EPYC), summing to 5.6 min.", "r²SCAN+rVV10 single point with band energies, 3 runs: from 8 s (48 atoms, 18 k-points, bands at 1 k-point) to 52 s (144 atoms, 9 k-points, bands at 16 k-points, cell with vacuum) on 16 vCPUs (AMD EPYC), summing to 1.8 min.", "HSE06 single point with band energies (48 atoms, 18 k-points, bands at 1 k-point): 49 s on 16 vCPUs (AMD EPYC).", "HSE06 single point, 2 runs (96 atoms, 4 k-points, cell with vacuum): 39 to 47 s each on 16 vCPUs (AMD EPYC).", "Together these used 12 vCPU-hours.", "These runs were for 5 cuts of its faces together."]}}